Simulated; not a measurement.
{"formula": "NaGa(SeO3)2", "space_group": "Pnma", "property": "refractive index and optical absorption", "method": {"name": "r²SCAN by independent particles, moved to HSE06's gap, without excitons, local fields, phonons or spin–orbit coupling", "program": "dft", "known_error": "In our tests on 54 crystals with direct gaps over 1.2 eV, it missed the refractive index measured below the gap by 3% on average, while Abbe numbers were about a quarter too high, and absorption near the edge was often only half the measured."}, "notes": ["Local fields, which are strong in a molecule or a molecular ion, would lower the index most along its bonds, and can halve the birefringence.", "The remaining notes are on the crystal's structure and ground state.", "The gap in r²SCAN is typically 20 to 30% too narrow, by our tests."], "values": {"refractive_index_at_long_wavelengths": 1.85, "electronic_permittivity": 3.43, "refractive_index_at_589_nm": 1.88, "refractive_index_at_589_nm_by_polarisation": {"along a": 1.82, "along b": 1.94, "along c": 1.89}, "birefringence_at_long_wavelengths": 0.111, "birefringence_at_589_nm": 0.121, "abbe_number": 37, "onset_of_direct_absorption_at_1_per_μm_eV": 5.45, "onset_above_band_gap_eV": 0.4, "onset_of_direct_absorption_at_10_per_μm_eV": 5.77, "direct_absorption_at_589_nm_per_μm": 0, "efficiency_of_an_ideal_solar_cell_0.5_μm_thick_by_direct_absorption_percent": 0.0}, "structure": {"cell": {"a": 12.47, "b": 5.321, "c": 7.828}, "sites": [["Na", "4c", 0.1119, 0.25, 0.013], ["Ga", "4c", 0.3985, 0.25, 0.2004], ["Se", "4c", 0.2065, 0.25, 0.4892], ["Se", "4c", 0.4332, 0.25, 0.7899], ["O", "4c", 0.339, 0.25, 0.4338], ["O", "4c", 0.4813, 0.25, 0.992], ["O", "8d", 0.002, 0.0062, 0.8001], ["O", "8d", 0.2115, -0.0002, 0.6259]], "relaxed_in": "r²SCAN", "starting_structure": "a measured one from the Crystallography Open Database"}, "ground_state": {"method": "r²SCAN", "program": "dft", "energy_above_hull_meV_per_atom": 0, "magnetic_order": "none"}, "notes_on_the_results": {"notes": ["Every transition is moved up by 0.97 eV, which makes the least direct gap 5.05 eV, as in HSE06. That is also its band gap.", "The transition across r²SCAN's least direct gap, at Γ, is forbidden or nearly so: its Kane energy 2|p|²/m is under 0.01 eV. The first transition at that point whose mean Kane energy is 1 eV or more lies 0.85 eV higher.", "Direct absorption that is under 1 per μm, but can still matter in a thick piece, begins at the least direct gap of 5.05 eV.", "Some polarisation reaches 1 per μm at 5.41 eV, and at 5.52 eV all of them do, a spread of 0.11 eV. By axis, it is first reached at 5.52 eV along a, 5.43 eV along b and 5.41 eV along c.", "Up to 12 eV, the mean ε₂, smoothed by 0.1 eV, has peaks of 3.6 at 7.2 eV, 3.6 at 8.8 eV, 3.3 at 10.3 eV and 2.7 at 11.7 eV.", "The onsets share the error of HSE06's gap. In our tests on crystals other than halides to which it gave 4 to 6 eV, HSE06 missed 14 measured band gaps by 0.4 eV on average, nearly always too narrow, and 28 edges of absorption by as much, either way."]}, "run_times": {"this_property": ["HSE06 single point with band energies (40 atoms, 18 k-points, bands at 6 k-points): 58 s on 16 vCPUs (AMD EPYC).", "r²SCAN single point with independent-particle optics (40 atoms, 36 k-points, 18-point k-mesh for the optics, 294 bands, k·p interpolation between the k-points): 2.3 min on 4 vCPUs (AMD EPYC).", "r²SCAN single point with independent-particle optics (40 atoms, 36 k-points, 1 k-point for the optics, 67 empty bands): 25 s on 16 vCPUs (AMD EPYC).", "Together these used 31 vCPU-minutes."]}}